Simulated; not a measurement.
{"formula": "NiSe", "space_group": "P6_3/mmc", "property": "electronic permittivity and Born charges", "method": {"name": "HSE06 perturbation theory, with the ions held, on the structure from r²SCAN, in its magnetic order", "program": "dft", "known_error": "In our tests of HSE06 on 15 magnetic insulators, beside four in which it gave no value or didn't finish, the electronic permittivity was typically 6% from the measured one, and no crystal's mean error was much over 10%, except in two compounds of Eu, whose values were 20 and 51% too high."}, "notes": ["The indices and the reflectance, at normal incidence, hold well below the gap and above the vibrations, and the polarisability is by Clausius and Mossotti's relation. A single permittivity is a mean over directions, and the single index and the reflectance follow from the mean electronic permittivity. The principal indices are listed lowest first, and the birefringence is their spread.", "Tensors have x along a and y in the plane of a and b, and a Born tensor is that of the atom at its site's listed position, with a row for each direction of the field.", "The structure's stability wasn't tested in HSE06.", "The remaining notes are on the crystal's structure and ground state.", "r²SCAN's large moments can open a gap in a chalcogenide or pnictide of Fe, Co or Ni that is really a metal, as FeSe is, though a real gap may also be over twice as wide.", "r²SCAN can choose the wrong magnetic order, or give one to a crystal that really has none."], "caution": "Some of these results are doubtful; see the notes after them.", "values": {"electronic_permittivity": 13.2, "refractive_index": 3.64, "principal_refractive_indices": [3.627, 3.627, 3.665], "birefringence": 0.038, "reflectance_below_the_gap": 0.324, "electronic_polarisability_Å3_per_formula_unit": 6.19, "electronic_permittivity_tensor": [[13.2, 0, 0], [0, 13.2, 0], [0, 0, 13.4]], "born_charges_e": [{"site": "Ni", "mean": 1.81, "tensor": [[1.85, 0, 0], [0, 1.85, 0], [0, 0, 1.74]]}, {"site": "Se", "mean": -1.81, "tensor": [[-1.85, 0, 0], [0, -1.85, 0], [0, 0, -1.74]]}]}, "structure": {"cell": {"a": 3.681, "c": 5.503}, "sites": [["Ni", "2a", 0, 0, 0], ["Se", "2c", "1/3", "2/3", 0.25]], "relaxed_in": "r²SCAN", "starting_structure": "a measured one from the Crystallography Open Database"}, "ground_state": {"method": "r²SCAN", "program": "dft", "energy_above_hull_meV_per_atom": 0, "magnetic_order": "antiferromagnetic"}, "notes_on_the_results": {"notes": ["Where the gap without exact exchange is narrow or closed, as it is here, HSE06's electronic permittivity can be far off."]}, "run_times": {"this_property": ["HSE06 single point (4 atoms, 144 k-points, spin-polarised): 34 s on 16 vCPUs (AMD EPYC).", "HSE06 DFPT permittivity and Born charges with their ground state (4 atoms, 144 k-points, 144-point k-mesh for the field's response in a reduced basis, 48-point k-mesh for the exact exchange in that response, spin-polarised): 4.7 min on 16 vCPUs (AMD EPYC).", "Together these used 83 vCPU-minutes."]}}